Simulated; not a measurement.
{"formula": "Zr2WZn", "space_group": "P4/mmm", "property": "relaxed structure and formation energy", "method": {"name": "r²SCAN", "program": "our DFT code", "known_error": "On alloys and other crystals with few anions or none in our tests, it missed measured formation enthalpies by 0.05 eV per atom and volumes by 1.5% on average. Its competing phases and elements may have used any of our builds. Put on one zero, their energies agreed within 0.13 meV per atom in nine of ten, but about one magnetic run in fifty ended in another state."}, "notes": ["A learned potential took the relaxation's first steps, and DFT finished it. No distortion of lower symmetry was looked for, except any that an order of spins or orbitals brings, so the crystal may be unstable against one.", "The values with spin–orbit coupling rest on a further run, with no atom moved. All the others leave it out. In our tests on six compounds, our DFT code and VASP differed by 0.01 eV per atom on average in the coupling's effect on the formation energy.", "The hull is built from a list of measured and predicted phases of these elements, in the same method. Most of those were relaxed by a learned potential and then loosely by DFT, which in a few left the potential's cell as it was.", "In our tests the cohesive energies of 22 transition metals missed by 0.4 eV per atom on average, and a compound carries its elements' errors in proportion.", "The states at the Fermi level are averaged over about 0.1 eV.", "The formation energy is relative to ω-Zr (lower in r²SCAN than its usual form), bcc W and hcp Zn.", "Our list of phases has no other structure of this formula, so none was compared."], "structure": {"cell": {"a": 3.399, "c": 6.492}, "sites": [["Zr", "2g", 0, 0, 0.2423], ["W", "1c", 0.5, 0.5, 0], ["Zn", "1d", 0.5, 0.5, 0.5]], "relaxed_in": "r²SCAN", "before_relaxation": {"source": "a calculated one from the Alexandria database", "space_group": "P4/mmm", "cell": {"a": 3.409, "c": 6.559}, "sites": [["Zr", "2g", 0, 0, 0.2427], ["W", "1c", 0.5, 0.5, 0], ["Zn", "1d", 0.5, 0.5, 0.5]]}}, "values": {"formation_energy_eV_per_atom": -0.081, "energy_above_hull_meV_per_atom": 131, "cohesive_energy_eV_per_atom": 5.29, "band_gap_eV": 0.0, "states_at_fermi_level_per_eV_per_atom": 0.83, "unenhanced_sommerfeld_coefficient_mJ_per_K2_per_mol_of_atoms": 1.97, "density_g_per_cm3": 9.55, "volume_Å3_per_atom": 18.76, "magnetic_order": "none", "formation_energy_with_spin_orbit_eV_per_atom": -0.069, "band_gap_with_spin_orbit_eV": 0.0, "states_at_fermi_level_with_spin_orbit_per_eV_per_atom": 0.85, "dimensions_of_bonding": 3, "is_polar": false, "nearest_neighbours_Å": {"Zr–W": 2.87, "Zr–Zn": 2.93}, "neighbours": {"Zr": "4 W at 2.87 Å, 4 Zn at 2.93 Å and 6 Zr (1 at 3.15, 1 at 3.35 and 4 at 3.40 Å)", "W": "8 Zr at 2.87 Å, 2 Zn at 3.25 Å and 4 W at 3.40 Å", "Zn": "8 Zr at 2.93 Å and 2 W at 3.25 Å"}, "shortest_distances_of_other_pairs_Å": {"Zn–Zn": 3.4}, "lowest_mixture_of_other_formulas": [{"formula": "ZrZn", "space_group": "Pm-3m", "share_of_atoms": 0.5, "formation_energy_eV_per_atom": -0.322, "structure_is_from": "the Materials Project"}, {"formula": "ZrW2", "space_group": "Fd-3m", "share_of_atoms": 0.375, "formation_energy_eV_per_atom": -0.135, "structure_is_from": "the Materials Project"}, {"formula": "Zr", "share_of_atoms": 0.125}], "energy_above_that_mixture_meV_per_atom": 131}, "notes_on_the_results": {"notes": ["No lower state came from starting with parallel or opposed spins. The first, coarse run had moments, which died in the relaxation."]}, "run_times": {"relaxation_and_ground_state": ["The learned potential PET-MAD, first guess at the structure, which DFT may not use (4 atoms): 10 s on 4 vCPUs (AMD EPYC).", "Our DFT code, r²SCAN single point, 11 runs: from 7 s (4 atoms, 512 k-points, light settings) to 26 s (8 atoms, 256 k-points, spin-polarised, light settings) on 4 vCPUs (Intel Xeon), summing to 2.5 min.", "Our DFT code, r²SCAN relaxation (4 atoms, 486 k-points, spin-polarised, 6 steps): 21 s on 4 vCPUs (Intel Xeon).", "Our DFT code, r²SCAN relaxation (4 atoms, 2,744 k-points, 4 steps): 15 s on 16 vCPUs (Intel Xeon).", "Our DFT code, r²SCAN single point with band energies (4 atoms, 576 k-points, bands at 270 k-points): 16 s on 4 vCPUs (Intel Xeon).", "Our DFT code, r²SCAN single point with density of states (4 atoms, 1,728 k-points): 22 s on 4 vCPUs (Intel Xeon).", "Our DFT code, r²SCAN+SOC single point with density of states (4 atoms, 1,728 k-points): 9 s on 16 vCPUs (AMD EPYC).", "Together these used 21 vCPU-minutes."]}}